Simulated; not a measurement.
{"material": "amorphous Al₀.₈Hf₀.₂O₁.₆ on monolayer WS₂", "family": "amorphous insulators on monolayer channels", "design": {"channel": "WS2", "host": "Al", "guest": "Hf", "share": 0.2, "nitrogen": 0}, "what": "one periodic stack of amorphous Al₀.₈Hf₀.₂O₁.₆ and monolayer WS₂, with two interfaces", "formula": "Al40Hf10W12H8O84S24", "method": "A stack is periodic, with one perfect trigonal prismatic sheet of 12 formula units between the two faces of a film of the insulator. The film was melted and quenched alone by the learned potential PET-MAD, with every mass set to 25 u, and four hydrogens on each face, which extra anions balance (two H₂O in an oxide). Restraints kept it within 21 Å, the anions apart, and each hydrogen on an anion near its face. That potential, with D3's dispersion, laid the sheet on the film and set the stack's height. Then r²SCAN+rVV10 relaxed its atoms for up to about eight steps at Γ, and r²SCAN at one other k-point lined up the sheet and the film's middle by the potentials at their atoms. The insulator's edges are medians over 6 cells of the glass alone, which PET-MAD quenched and r²SCAN relaxed. They are from PBE0 with 1/ε∞ of exact exchange, in one snapshot of PET-MAD's zero-point and 300 K vibrations. The sheet is cut from the 2H crystal, as r²SCAN+rVV10 relaxes that. Its edges are the free sheet's in HSE06, each moved as spin–orbit coupling moves r²SCAN's. The code is our DFT code, but for the crystal, the spin–orbit shifts and the glass's ε∞, which are VASP's.", "check_against_measurements": {"summary": "This method failed its check, against 20 barriers for holes by photoemission on MoS₂ and WS₂ of one or more layers. A change of insulator was 1.31 eV off (root mean square), where 0.5 was allowed and predicting no change gives 1.28. The values were 1.0 eV off, and the worst, one each of TiO₂ and ZnO, 2.5 eV. Three changes of channel on silica were 0.95 eV off, against 0.57. Six conduction edges by internal photoemission were from 0.4 eV too low to 1.4 eV too high. These figures are from before hydrogen was tethered to the anions in the melt. The channel's gap, which the barrier for electrons subtracts, is unchecked, as are the density, the permittivity and the bonds.", "properties": {}}, "caveats": ["The barriers rest on the dipoles of the film's faces, which the potential and the assumed amount of hydrogen set, and the standard errors leave that out. The potential feels no long-range field, and nothing keeps a film unpolarised. So a stack's barriers are for the film's middle, between faces whose own can differ by 2 eV. An insulator that is grown on a sheet may meet it quite differently, and its screening of the sheet's gap isn't included.", "A stack has a gap if r²SCAN gives it over 0.3 eV at its one k-point. The others are averaged in, and the mean is unsound if they are the majority.", "By our own rule, a cell is partly crystallised if its cations' strongest Bragg peak is over half a perfect crystal's. Glassy ones have 0.15 to 0.4 of it, and some lie between.", "The hybrid's gaps of these glasses can miss those of real films by about 2 eV either way. Silica's is 9.9 eV against a measured 8.9 (Afanas'ev and Stesmans, 2000).", "The quick quench leaves defects in some films, such as molecules of water, or silicon with under four anions."], "against_photoemission": "This very pair wasn't compared. In the check's Al₂O₃ on monolayer WS₂, the barrier for holes is 0.32 eV above one group's measured value. This design may miss by another amount.", "this_stack": {"electron_barrier_ev": 2.223, "hole_barrier_ev": 2.764, "r2scan_gap_at_one_k_point_ev": 2.462}, "mean_of_all_stacks": {"electron_barrier_ev": 1.955, "hole_barrier_ev": 3.032, "percent_with_a_gap": 100.0}, "partly_crystallised": false, "strongest_bragg_peak_of_the_cations": 0.389, "closest_pair_across_without_hydrogen": {"atoms": "S–O", "angstrom": 2.94}, "hydrogens_on_no_anion": 0, "oxygens_with_two_or_more_hydrogens": 0, "quench_ps": 13.8, "structure_from_learned_potential": {"lattice_angstrom": [[10.97, 0.0, 0.0], [-5.485, 9.5, 0.0], [0.0, 0.0, 25.9]], "sites_fractional": [["W", 0.1641, 0.6895, 0.0524], ["S", 0.8303, 0.3553, 0.9925], ["S", 0.832, 0.3576, 0.1128], ["W", 0.3291, 0.0214, 0.0533], ["S", 0.9977, 0.6892, 0.992], ["S", 0.9972, 0.6894, 0.1126], ["W", 0.1645, 0.1901, 0.0524], ["S", 0.8322, 0.8577, 0.9917], ["S", 0.8308, 0.8562, 0.1124], ["W", 0.331, 0.523, 0.052], ["S", 0.9974, 0.1894, 0.9921], ["S", 0.9978, 0.1902, 0.1125], ["W", 0.4979, 0.8564, 0.0523], ["S", 0.1639, 0.523, 0.9919], ["S", 0.1645, 0.5229, 0.1126], ["W", 0.4975, 0.3591, 0.0531], ["S", 0.1654, 0.0234, 0.9923], ["S", 0.1636, 0.0233, 0.113], ["W", 0.6646, 0.6904, 0.0515], ["S", 0.3313, 0.3562, 0.992], ["S", 0.3309, 0.3574, 0.113], ["W", 0.8314, 0.0232, 0.0524], ["S", 0.4972, 0.6905, 0.9913], ["S", 0.4983, 0.6897, 0.1121], ["W", 0.6656, 0.1897, 0.0535], ["S", 0.331, 0.857, 0.9924], ["S", 0.3313, 0.8558, 0.113], ["W", 0.8309, 0.5232, 0.0523], ["S", 0.4978, 0.1911, 0.9953], ["S", 0.4969, 0.1902, 0.1128], ["W", 0.9979, 0.8563, 0.0523], ["S", 0.6642, 0.5223, 0.9916], ["S", 0.6652, 0.5257, 0.1122], ["W", 0.998, 0.3563, 0.0524], ["S", 0.6648, 0.0239, 0.9926], ["S", 0.6649, 0.0227, 0.1131], ["O", 0.2052, 0.244, 0.7991], ["O", 0.7064, 0.7344, 0.6059], ["O", 0.2576, 0.7321, 0.6677], ["Al", 0.6591, 0.553, 0.6101], ["Al", 0.8954, 0.9212, 0.7951], ["Al", 0.6304, 0.8873, 0.7279], ["O", 0.3767, 0.4185, 0.739], ["O", 0.3021, 0.0693, 0.7379], ["O", 0.5852, 0.8777, 0.5536], ["O", 0.3244, 0.6812, 0.5014], ["O", 0.8524, 0.8688, 0.4086], ["O", 0.8099, 0.554, 0.5959], ["Al", 0.5953, 0.5429, 0.44], ["Al", 0.1261, 0.6107, 0.4911], ["Al", 0.6842, 0.3985, 0.7079], ["O", 0.2561, 0.5731, 0.7648], ["O", 0.475, 0.0466, 0.6688], ["Al", 0.0712, 0.3104, 0.516], ["Al", 0.9531, 0.6413, 0.5575], ["O", 0.6942, 0.1955, 0.4898], ["Al", 0.2969, 0.012, 0.3433], ["Hf", 0.3852, 0.6693, 0.8214], ["Al", 0.2839, 0.9285, 0.4444], ["O", 0.9106, 0.0229, 0.6147], ["O", 0.5997, 0.5407, 0.7825], ["Hf", 0.8148, 0.3906, 0.4561], ["Al", 0.9054, 0.184, 0.6031], ["Al", 0.1365, 0.9987, 0.7006], ["O", 0.9383, 0.5815, 0.4939], ["O", 0.4662, 0.6593, 0.3029], ["O", 0.7378, 0.2981, 0.6751], ["O", 0.5555, 0.7086, 0.6931], ["Al", 0.163, 0.4473, 0.3255], ["Al", 0.4513, 0.6743, 0.3686], ["Al", 0.8913, 0.8544, 0.613], ["Al", 0.3246, 0.9029, 0.644], ["O", 0.9342, 0.0454, 0.8415], ["O", 0.2941, 0.2588, 0.3871], ["O", 0.5779, 0.2668, 0.7543], ["O", 0.2586, 0.842, 0.3264], ["O", 0.2519, 0.4264, 0.544], ["O", 0.577, 0.6089, 0.3801], ["Hf", 0.5943, 0.2241, 0.8332], ["Al", 0.0162, 0.1825, 0.2912], ["O", 0.4123, 0.2427, 0.8312], ["O", 0.8217, 0.4867, 0.7536], ["O", 0.2641, 0.4083, 0.647], ["O", 0.1165, 0.7274, 0.7622], ["Al", 0.3573, 0.9354, 0.8551], ["O", 0.2562, 0.1829, 0.5788], ["Hf", 0.5956, 0.05, 0.428], ["O", 0.0088, 0.2876, 0.7712], ["O", 0.9552, 0.7447, 0.3347], ["O", 0.0869, 0.4734, 0.6889], ["O", 0.9184, 0.1523, 0.5324], ["O", 0.4038, 0.6645, 0.5977], ["O", 0.1491, 0.9726, 0.3889], ["Al", 0.5392, 0.5588, 0.7195], ["O", 0.5489, 0.8379, 0.3997], ["Al", 0.5738, 0.5875, 0.3109], ["O", 0.4314, 0.9539, 0.4813], ["Al", 0.3191, 0.3563, 0.5916], ["Al", 0.183, 0.1167, 0.4329], ["Al", 0.6548, 0.4179, 0.2692], ["O", 0.4923, 0.0745, 0.8934], ["Hf", 0.4505, 0.6043, 0.525], ["O", 0.1233, 0.3489, 0.8772], ["O", 0.9447, 0.1682, 0.2309], ["O", 0.4096, 0.0345, 0.3954], ["O", 0.9942, 0.0349, 0.32], ["O", 0.6159, 0.4911, 0.6756], ["O", 0.7268, 0.1395, 0.5917], ["Al", 0.8473, 0.3361, 0.3437], ["O", 0.1063, 0.1471, 0.6974], ["Al", 0.1695, 0.6358, 0.7243], ["Al", 0.2722, 0.383, 0.4248], ["Al", 0.6653, 0.1112, 0.6567], ["Al", 0.7654, 0.5646, 0.8011], ["O", 0.8111, 0.9432, 0.7415], ["O", 0.7358, 0.2237, 0.3924], ["Al", 0.5757, 0.7837, 0.6234], ["Al", 0.9194, 0.0339, 0.685], ["Al", 0.731, 0.0727, 0.5281], ["O", 0.6515, 0.0738, 0.7338], ["O", 0.0474, 0.4284, 0.4764], ["O", 0.4989, 0.4059, 0.3001], ["O", 0.6721, 0.4424, 0.4457], ["O", 0.2027, 0.9609, 0.6435], ["Hf", 0.2019, 0.9935, 0.564], ["Al", 0.7003, 0.8413, 0.4359], ["Hf", 0.829, 0.2699, 0.7439], ["O", 0.619, 0.3676, 0.2056], ["Hf", 0.0713, 0.6716, 0.3622], ["O", 0.7765, 0.2474, 0.8185], ["O", 0.0289, 0.3597, 0.5883], ["O", 0.2042, 0.9461, 0.8424], ["O", 0.3176, 0.1243, 0.2964], ["O", 0.7106, 0.4492, 0.857], ["O", 0.2044, 0.3259, 0.2954], ["O", 0.7587, 0.3648, 0.297], ["Al", 0.0451, 0.2207, 0.8287], ["O", 0.7279, 0.6115, 0.2798], ["O", 0.1158, 0.6389, 0.5638], ["O", 0.9544, 0.8803, 0.6771], ["O", 0.9974, 0.8279, 0.5662], ["O", 0.3222, 0.7675, 0.8658], ["O", 0.1284, 0.5794, 0.3113], ["Al", 0.4195, 0.8499, 0.5339], ["Al", 0.4059, 0.3869, 0.8047], ["O", 0.2773, 0.5149, 0.383], ["O", 0.5494, 0.8065, 0.7872], ["Al", 0.4756, 0.0845, 0.7361], ["O", 0.4989, 0.4755, 0.5758], ["Hf", 0.1742, 0.3477, 0.7196], ["Al", 0.0695, 0.8192, 0.8006], ["O", 0.0663, 0.9641, 0.7699], ["O", 0.9841, 0.3, 0.3308], ["O", 0.3385, 0.9159, 0.5754], ["Al", 0.2471, 0.1024, 0.8001], ["O", 0.419, 0.4668, 0.4641], ["O", 0.2222, 0.025, 0.483], ["O", 0.8827, 0.7468, 0.8135], ["O", 0.6366, 0.9348, 0.6598], ["O", 0.3845, 0.4949, 0.8527], ["O", 0.1403, 0.2399, 0.4617], ["O", 0.1702, 0.7425, 0.4361], ["O", 0.7158, 0.9883, 0.467], ["O", 0.6347, 0.6942, 0.4797], ["Hf", 0.1859, 0.5379, 0.6163], ["Al", 0.9678, 0.9005, 0.3594], ["O", 0.925, 0.4824, 0.3888], ["Al", 0.3268, 0.2759, 0.3165], ["O", 0.4624, 0.0255, 0.8017], ["O", 0.8836, 0.1787, 0.6773], ["H", 0.2721, 0.8071, 0.2942], ["H", 0.9041, 0.0781, 0.2144], ["H", 0.8224, 0.6656, 0.297], ["H", 0.6609, 0.3125, 0.1956], ["H", 0.2879, 0.4355, 0.8698], ["H", 0.6875, 0.4825, 0.8881], ["H", 0.0807, 0.3469, 0.9097], ["H", 0.4831, 0.099, 0.9286]]}, "structure_after_r2scan": {"lattice_angstrom": [[10.97, 0.0, 0.0], [-5.485, 9.5, 0.0], [0.0, 0.0, 25.9]], "sites_fractional": [["W", 0.1393, 0.7154, 0.051], ["S", 0.8057, 0.3818, 0.9906], ["S", 0.8082, 0.3832, 0.1116], ["W", 0.3051, 0.0484, 0.0514], ["S", 0.9726, 0.7156, 0.9905], ["S", 0.973, 0.7157, 0.1117], ["W", 0.1402, 0.2161, 0.0512], ["S", 0.8068, 0.8832, 0.9906], ["S", 0.8068, 0.8824, 0.112], ["W", 0.3065, 0.5494, 0.0511], ["S", 0.973, 0.2151, 0.9907], ["S", 0.9741, 0.217, 0.1117], ["W", 0.4733, 0.8827, 0.0513], ["S", 0.1401, 0.5492, 0.9903], ["S", 0.1397, 0.5491, 0.1117], ["W", 0.4733, 0.3842, 0.0519], ["S", 0.1396, 0.0493, 0.9904], ["S", 0.1393, 0.0492, 0.112], ["W", 0.6401, 0.7162, 0.0511], ["S", 0.307, 0.3829, 0.9907], ["S", 0.3062, 0.3831, 0.1122], ["W", 0.8071, 0.0494, 0.0516], ["S", 0.4734, 0.7163, 0.9904], ["S", 0.4733, 0.7159, 0.1117], ["W", 0.6403, 0.2157, 0.0518], ["S", 0.3058, 0.882, 0.9908], ["S", 0.3058, 0.8819, 0.1118], ["W", 0.8061, 0.5491, 0.0513], ["S", 0.4732, 0.2177, 0.9922], ["S", 0.4714, 0.215, 0.1118], ["W", 0.9732, 0.8827, 0.0511], ["S", 0.6397, 0.5492, 0.9905], ["S", 0.6404, 0.5505, 0.1121], ["W", 0.9735, 0.3825, 0.0509], ["S", 0.6415, 0.0493, 0.9913], ["S", 0.64, 0.0488, 0.1124], ["O", 0.2114, 0.2389, 0.8], ["O", 0.7127, 0.7277, 0.6065], ["O", 0.2626, 0.7253, 0.6684], ["Al", 0.6658, 0.5463, 0.6103], ["Al", 0.9015, 0.9154, 0.7958], ["Al", 0.6364, 0.8801, 0.7283], ["O", 0.3825, 0.4105, 0.7388], ["O", 0.3091, 0.0629, 0.7386], ["O", 0.5916, 0.8704, 0.5538], ["O", 0.3304, 0.6724, 0.5017], ["O", 0.8605, 0.8593, 0.4097], ["O", 0.8166, 0.5479, 0.5951], ["Al", 0.6027, 0.5348, 0.4405], ["Al", 0.1329, 0.603, 0.4912], ["Al", 0.6902, 0.3916, 0.7082], ["O", 0.2627, 0.5664, 0.7651], ["O", 0.4816, 0.0376, 0.6698], ["Al", 0.0781, 0.3031, 0.5168], ["Al", 0.9602, 0.6364, 0.5568], ["O", 0.6999, 0.1873, 0.4899], ["Al", 0.305, 0.0049, 0.3434], ["Hf", 0.3898, 0.6641, 0.822], ["Al", 0.2918, 0.9206, 0.4445], ["O", 0.9182, 0.0161, 0.6149], ["O", 0.6054, 0.5351, 0.7826], ["Hf", 0.8231, 0.3826, 0.456], ["Al", 0.9125, 0.177, 0.6034], ["Al", 0.1431, 0.9921, 0.7011], ["O", 0.9459, 0.5752, 0.4934], ["O", 0.4737, 0.6532, 0.3036], ["O", 0.7422, 0.2897, 0.6755], ["O", 0.5594, 0.7013, 0.6935], ["Al", 0.1686, 0.4385, 0.3261], ["Al", 0.458, 0.6663, 0.3694], ["Al", 0.8979, 0.8473, 0.6132], ["Al", 0.3305, 0.8958, 0.6445], ["O", 0.9403, 0.0404, 0.8418], ["O", 0.3017, 0.2506, 0.3876], ["O", 0.5858, 0.2598, 0.7549], ["O", 0.2659, 0.8349, 0.3264], ["O", 0.2593, 0.42, 0.5441], ["O", 0.5826, 0.5993, 0.3804], ["Hf", 0.6012, 0.2198, 0.8343], ["Al", 0.0229, 0.1737, 0.2923], ["O", 0.4193, 0.2382, 0.831], ["O", 0.8275, 0.4815, 0.7536], ["O", 0.2708, 0.4025, 0.6471], ["O", 0.1244, 0.7214, 0.7635], ["Al", 0.3634, 0.9316, 0.8562], ["O", 0.2615, 0.176, 0.5791], ["Hf", 0.6031, 0.0423, 0.4286], ["O", 0.0138, 0.2797, 0.7707], ["O", 0.9629, 0.7369, 0.3348], ["O", 0.0925, 0.467, 0.6893], ["O", 0.9249, 0.1451, 0.5327], ["O", 0.4096, 0.6591, 0.598], ["O", 0.1576, 0.9645, 0.3895], ["Al", 0.5444, 0.5518, 0.7196], ["O", 0.5568, 0.8293, 0.4007], ["Al", 0.5808, 0.581, 0.3112], ["O", 0.438, 0.9444, 0.4816], ["Al", 0.3255, 0.3501, 0.5917], ["Al", 0.1911, 0.1089, 0.4336], ["Al", 0.6618, 0.4133, 0.2688], ["O", 0.4922, 0.074, 0.8954], ["Hf", 0.4587, 0.5982, 0.5253], ["O", 0.1268, 0.3482, 0.8758], ["O", 0.9505, 0.1554, 0.232], ["O", 0.4176, 0.0274, 0.3956], ["O", 0.0017, 0.0272, 0.3217], ["O", 0.622, 0.4843, 0.6758], ["O", 0.7338, 0.1325, 0.592], ["Al", 0.8522, 0.3281, 0.3434], ["O", 0.1124, 0.1399, 0.6978], ["Al", 0.1748, 0.6285, 0.725], ["Al", 0.2795, 0.3746, 0.4255], ["Al", 0.6729, 0.1042, 0.657], ["Al", 0.7718, 0.56, 0.8008], ["O", 0.8173, 0.9357, 0.7418], ["O", 0.7434, 0.2156, 0.3925], ["Al", 0.5819, 0.777, 0.624], ["Al", 0.925, 0.0263, 0.6852], ["Al", 0.7373, 0.0651, 0.5285], ["O", 0.658, 0.066, 0.7347], ["O", 0.0534, 0.4203, 0.4769], ["O", 0.5059, 0.3995, 0.3001], ["O", 0.6799, 0.4346, 0.4465], ["O", 0.2099, 0.9552, 0.644], ["Hf", 0.2098, 0.9876, 0.5645], ["Al", 0.709, 0.8343, 0.4369], ["Hf", 0.8338, 0.262, 0.7445], ["O", 0.6271, 0.3701, 0.2044], ["Hf", 0.0788, 0.6643, 0.3626], ["O", 0.7827, 0.2421, 0.8192], ["O", 0.0373, 0.3522, 0.5887], ["O", 0.2107, 0.942, 0.843], ["O", 0.325, 0.117, 0.2965], ["O", 0.7167, 0.4449, 0.857], ["O", 0.2107, 0.3172, 0.2961], ["O", 0.7619, 0.3553, 0.2967], ["Al", 0.0504, 0.2158, 0.8288], ["O", 0.7353, 0.6058, 0.2799], ["O", 0.1223, 0.6327, 0.5636], ["O", 0.9609, 0.8726, 0.6775], ["O", 0.0053, 0.8228, 0.5662], ["O", 0.3279, 0.7632, 0.8663], ["O", 0.136, 0.5717, 0.3119], ["Al", 0.4251, 0.8414, 0.5346], ["Al", 0.4116, 0.3816, 0.8046], ["O", 0.2841, 0.506, 0.3835], ["O", 0.553, 0.8, 0.7875], ["Al", 0.4825, 0.0775, 0.737], ["O", 0.5054, 0.4694, 0.5761], ["Hf", 0.18, 0.3406, 0.7194], ["Al", 0.0761, 0.8137, 0.8014], ["O", 0.0726, 0.9582, 0.7704], ["O", 0.9896, 0.292, 0.3307], ["O", 0.3447, 0.9086, 0.5759], ["Al", 0.2533, 0.0972, 0.8005], ["O", 0.4264, 0.46, 0.4646], ["O", 0.2305, 0.017, 0.4835], ["O", 0.8891, 0.7416, 0.8142], ["O", 0.6466, 0.9288, 0.6602], ["O", 0.3926, 0.4904, 0.8531], ["O", 0.1476, 0.2313, 0.4623], ["O", 0.1779, 0.7344, 0.4361], ["O", 0.7244, 0.9814, 0.4674], ["O", 0.6425, 0.6864, 0.4802], ["Hf", 0.1922, 0.5321, 0.6169], ["Al", 0.9757, 0.8919, 0.3604], ["O", 0.9313, 0.4746, 0.3883], ["Al", 0.3346, 0.2685, 0.3169], ["O", 0.4705, 0.0204, 0.8031], ["O", 0.8898, 0.1715, 0.6775], ["H", 0.2805, 0.7995, 0.2944], ["H", 0.9084, 0.0641, 0.2163], ["H", 0.8301, 0.66, 0.2968], ["H", 0.6506, 0.2994, 0.1954], ["H", 0.297, 0.4331, 0.8703], ["H", 0.6855, 0.4775, 0.8861], ["H", 0.076, 0.3581, 0.9041], ["H", 0.4694, 0.1078, 0.9265]]}, "definitions": "The barrier for holes is the channel's valence edge less the insulator's, and that for electrons is the insulator's conduction edge less the channel's. By our own rule, the glass's valence edge passes over one filled level for every 20 anions, which in oxides usually puts it 0.2 to 0.7 eV under the highest, and with nitrogen can put it further. Its conduction edge passes over up to as many empty levels that are spread over fewer than ten atoms.", "run_times": ["r²SCAN and HSE06 on the channel in our DFT code, 2 runs (3 to 12 atoms): 22 to 28 s each on 16 vCPUs (AMD EPYC, Intel Xeon).", "melt, quench and vibrations of the glass with PET-MAD, 6 runs (117 atoms): 940 to 1,363 s each on 4 vCPUs (Intel Xeon).", "r²SCAN relaxation of the glass in our DFT code, 6 runs (117 atoms): 84 to 136 s each on 16 vCPUs (AMD EPYC).", "levels of the glass in our DFT code, once with HSE06 and twice with dielectric-dependent PBE0, 6 runs (117 atoms): 218 to 411 s each on 16 vCPUs (AMD EPYC).", "melt and quench of the film with PET-MAD, 16 runs (142 atoms): 1,001 to 2,588 s each on 4 vCPUs (AMD EPYC, Intel Xeon).", "relaxation of the sheet on the film with PET-MAD and D3, 16 runs (178 atoms): 310 to 1,304 s each on 4 vCPUs (AMD EPYC, Intel Xeon).", "r²SCAN+rVV10 relaxation of the stack in our DFT code, 16 runs (178 atoms): 63 to 173 s each on 16 vCPUs (AMD EPYC, Intel Xeon)."]}